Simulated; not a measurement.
{"material": "amorphous SiO₂/largely crystalline HfO₂ with an oxide layer of 75% B and 25% Ce", "family": "dipole layers between amorphous silica and largely crystalline hafnia", "design": {"dopant": "B", "codopant": "Ce", "share": 25}, "added_cations_1e14_per_cm2": {"B": 5.44, "Ce": 1.81}, "method": "Learned potentials made this structure. NEP89 quenched the two films, and PET-MAD relaxed them, and then, with every mass set to 25 u, melted the middle of the stack at 5000 K, held it at 3200 K for 4.5 ps, cooled it to 1400 K in 9 ps and then to 100 K, and relaxed it. r²SCAN at 500 eV (PAW, Γ point, dipole correction) then relaxed it for up to 12 steps, towards 0.12 eV/Å. Atoms tagged 0 stayed where the potentials put them, and those tagged 2 moved as one body. The undoped stacks' and crystalline oxides' values were calculated beforehand in the DFT code, with the same PAW files. A threshold shift is the vacuum step of a blank, which is the same stack with a layer of HfO₂, less this stack's.", "check_against_measurements": "This method missed its check: for six elements, differences between mean shifts were 0.32 V off, where 0.25 was allowed and predicting no change gives 0.44. That supports a large change's direction, and not its size. The other quantities are unchecked. No measured shift was compared for B. No measured shift was compared for Ce.", "limits": "There is no silicon channel, gate metal or fixed charge, and the layer was put at the interface by hand. The potentials have no explicit long-range electrostatics. PET-MAD's energies favour large dipoles more than r²SCAN's do, so it probably exaggerates differences between layers. The slab's free faces can set its gap. The melt's height is fixed by an assumed volume for each oxide, which the added thickness mostly repeats.", "note": "This is one small glass. Its step scatters from glass to glass by 0.6 to 1.2 V, depending on the layer, so only the mean of many is a prediction. A state's shares are as the DFT code divides it among the atoms, and another division would give other shares.", "zero_of_the_shifts": "The blank only adds HfO₂ to HfO₂, which should shift nothing, yet its vacuum step lies 0.26 ± 0.05 V from that of the stack with no layer, for an unknown cause. So the zero of these shifts is unsure by about that much, and those from the blank were mostly more negative than the measured ones.", "threshold_shift_of_all_cells_V": {"mean": -0.508, "standard_error": 0.073, "cells": 122, "mean_from_the_stack_with_no_layer": -0.241}, "r2SCAN": {"vacuum_step_hafnia_less_silica_eV": 0.598, "slab_gap_eV": 0.975, "highest_filled_state_shares": {"O": 0.95, "Si": 0.0, "Hf": 0.05, "B": 0.0, "Ce": 0.0}, "lowest_empty_state_shares": {"O": 0.03, "Si": 0.0, "Hf": 0.0, "B": 0.0, "Ce": 0.97}, "threshold_shift_V": -1.624, "largest_force_left_eV_per_angstrom": 0.384, "dopants": {"B": {"effective_coordination_number": 2.94, "oxygen_bond_angstrom": 1.376, "share_of_its_oxygens_on_Si": 0.27, "share_of_its_oxygens_on_Hf": 0.4}, "Ce": {"effective_coordination_number": 4.5, "oxygen_bond_angstrom": 2.168, "share_of_its_oxygens_on_Si": 0.5, "share_of_its_oxygens_on_Hf": 0.0}}, "Si_O_Si_bridges": 43, "oxygens_on_one_Si": 9, "O_O_bonds": 0}, "structure_from_the_learned_potentials": {"cell_angstrom": [10.5, 10.5, 29.0], "elements": "O Si O Si O O O O O O Si O Si O O O O Si O Si O O O Si O O Si O O O O Si Si Si O O Si O Si O O O O O O O Si Si Si O Si O Si Si O Si O O O O Si O Si Si O O O O O O Si O O Hf O O O O O O O Hf O O Hf O O Hf Hf Hf Hf O O O O O Hf O O O O O Hf O Hf Hf Hf O Hf O Hf Hf O O O Hf O Hf Hf O O O O Hf O O O O O O Hf O O Hf O O Hf O O Hf Hf O O O O B B B O O O Ce B O O O O O O O Ce B O O B", "tags": "100011000101101101011011100110011111000111001110001001111000010000000100112112122211122211122211212112212121122112112112212212222112221121122211111111111111111111111", "positions_angstrom": [[9.218, 5.074, 10.357], [8.499, 0.38, 6.501], [6.005, 5.307, 8.093], [9.253, 5.872, 7.036], [10.462, 1.013, 12.896], [6.901, 3.929, 10.105], [2.183, 1.842, 8.281], [8.112, 10.235, 7.944], [0.698, 2.908, 6.361], [6.4, 8.801, 9.191], [9.8, 2.844, 7.208], [7.54, 6.741, 10.545], [1.05, 2.183, 9.367], [5.594, 0.103, 7.474], [3.541, 2.17, 11.708], [8.88, 0.15, 10.968], [1.512, 9.627, 7.95], [6.387, 8.077, 10.622], [10.091, 1.973, 8.545], [9.199, 6.63, 9.886], [4.351, 3.99, 9.865], [7.318, 10.379, 5.489], [6.586, 0.776, 9.974], [3.145, 3.545, 10.932], [6.919, 9.174, 11.677], [7.854, 5.862, 6.203], [1.434, 7.113, 6.186], [0.786, 9.484, 11.605], [2.939, 8.513, 9.835], [1.994, 0.681, 5.921], [9.397, 4.352, 7.574], [0.782, 7.903, 11.947], [10.376, 0.3, 11.458], [10.154, 2.128, 14.043], [8.847, 5.774, 14.735], [3.854, 9.533, 12.083], [5.011, 2.874, 6.286], [5.503, 6.865, 5.985], [4.252, 7.87, 5.993], [0.931, 2.52, 18.741], [2.303, 7.338, 11.913], [0.892, 1.12, 10.539], [9.069, 6.907, 8.299], [4.816, 9.271, 5.277], [10.286, 7.396, 10.734], [4.99, 7.392, 11.058], [7.725, 4.974, 10.983], [2.5, 8.381, 8.342], [2.096, 2.129, 6.677], [8.59, 2.023, 6.478], [3.552, 8.192, 11.29], [5.71, 4.23, 5.705], [5.738, 3.947, 8.969], [8.45, 4.48, 13.934], [7.574, 4.832, 12.543], [7.296, 0.254, 11.371], [9.712, 3.57, 13.428], [1.685, 7.072, 7.806], [0.053, 6.23, 6.068], [9.991, 10.393, 6.195], [1.025, 9.971, 6.42], [6.939, 1.265, 12.516], [6.66, 10.376, 8.656], [6.28, 5.552, 6.492], [3.852, 8.416, 7.46], [5.303, 1.534, 5.404], [3.381, 3.003, 6.252], [5.571, 2.79, 7.83], [1.128, 8.597, 5.592], [1.7, 3.489, 10.097], [5.718, 0.02, 5.851], [2.946, 6.941, 5.501], [8.284, 2.655, 19.615], [1.153, 9.276, 18.474], [6.405, 9.229, 21.903], [2.752, 0.099, 18.118], [1.21, 2.314, 14.56], [6.402, 3.982, 21.904], [4.515, 7.848, 19.82], [8.155, 3.656, 23.715], [8.155, 8.908, 23.716], [4.653, 5.097, 22.198], [8.201, 8.419, 16.362], [9.941, 0.012, 18.106], [9.85, 1.349, 19.569], [9.904, 9.231, 21.899], [1.161, 1.214, 23.662], [8.153, 10.345, 22.189], [9.478, 7.008, 16.223], [2.964, 1.443, 19.552], [7.926, 4.184, 18.26], [9.907, 1.256, 21.708], [4.655, 1.214, 23.662], [2.901, 3.984, 21.905], [8.2, 7.829, 19.743], [3.06, 2.819, 17.946], [4.655, 10.344, 22.19], [4.613, 2.618, 19.943], [1.152, 3.654, 23.723], [10.074, 7.978, 18.043], [0.21, 7.716, 13.429], [6.404, 6.507, 21.713], [2.903, 7.76, 23.294], [8.209, 5.302, 20.072], [2.903, 2.507, 23.29], [4.614, 4.191, 18.548], [9.904, 2.51, 23.29], [7.459, 3.458, 14.714], [4.43, 9.279, 18.247], [1.149, 8.907, 23.717], [1.154, 5.095, 22.197], [9.935, 6.563, 19.591], [6.308, 5.489, 18.128], [2.906, 1.26, 21.702], [8.152, 0.121, 20.068], [2.818, 6.659, 19.535], [4.65, 3.654, 23.718], [6.335, 6.894, 19.609], [8.222, 9.202, 18.221], [9.907, 3.979, 21.904], [8.147, 1.217, 23.66], [1.098, 5.4, 20.052], [1.16, 6.467, 23.666], [1.153, 10.347, 22.189], [3.214, 5.465, 18.024], [2.908, 6.51, 21.71], [2.902, 9.235, 21.908], [9.903, 6.506, 21.713], [8.156, 6.466, 23.668], [4.716, 0.121, 19.847], [6.459, 1.564, 19.569], [6.402, 1.257, 21.704], [4.655, 8.904, 23.716], [6.405, 7.758, 23.294], [2.81, 4.608, 12.138], [1.146, 0.218, 20.092], [9.904, 7.762, 23.292], [6.219, 2.971, 18.093], [4.666, 5.358, 20.156], [6.402, 2.509, 23.288], [8.156, 5.096, 22.195], [4.654, 6.464, 23.672], [7.06, 0.483, 17.874], [8.557, 2.981, 16.812], [6.293, 8.429, 18.222], [3.229, 4.427, 13.444], [1.665, 3.474, 15.232], [1.712, 3.027, 17.717], [5.132, 10.438, 16.673], [9.354, 5.611, 17.741], [1.14, 7.944, 19.943], [2.626, 0.523, 13.078], [8.048, 2.312, 15.728], [6.76, 1.496, 15.753], [0.661, 7.968, 15.716], [4.544, 4.238, 13.703], [1.294, 3.588, 16.542], [1.743, 9.435, 14.202], [2.336, 4.408, 14.521], [9.043, 1.549, 15.008], [5.61, 2.388, 13.825], [6.276, 0.618, 16.718], [4.01, 1.243, 14.403], [2.782, 8.117, 17.958], [0.911, 8.399, 14.479]]}, "structure_after_r2SCAN": {"cell_angstrom": [10.5, 10.5, 29.0], "elements": "O Si O Si O O O O O O Si O Si O O O O Si O Si O O O Si O O Si O O O O Si Si Si O O Si O Si O O O O O O O Si Si Si O Si O Si Si O Si O O O O Si O Si Si O O O O O O Si O O Hf O O O O O O O Hf O O Hf O O Hf Hf Hf Hf O O O O O Hf O O O O O Hf O Hf Hf Hf O Hf O Hf Hf O O O Hf O Hf Hf O O O O Hf O O O O O O Hf O O Hf O O Hf O O Hf Hf O O O O B B B O O O Ce B O O O O O O O Ce B O O B", "tags": "100011000101101101011011100110011111000111001110001001111000010000000100112112122211122211122211212112212121122112112112212212222112221121122211111111111111111111111", "positions_angstrom": [[9.236, 5.038, 10.296], [8.499, 0.38, 6.501], [6.005, 5.307, 8.093], [9.253, 5.872, 7.036], [10.683, 1.11, 12.808], [6.882, 3.96, 10.136], [2.183, 1.842, 8.281], [8.112, 10.235, 7.944], [0.698, 2.908, 6.361], [6.405, 8.783, 9.153], [9.8, 2.844, 7.208], [7.573, 6.718, 10.522], [1.047, 2.127, 9.38], [5.594, 0.103, 7.474], [3.397, 1.871, 11.469], [8.925, 0.064, 11.1], [1.512, 9.627, 7.95], [6.397, 8.021, 10.569], [10.091, 1.973, 8.545], [9.219, 6.604, 9.88], [4.333, 3.91, 9.84], [7.318, 10.379, 5.489], [6.648, 0.728, 10.012], [3.164, 3.366, 10.918], [6.923, 9.082, 11.653], [7.854, 5.862, 6.203], [1.434, 7.113, 6.186], [0.846, 9.414, 11.688], [2.955, 8.531, 9.826], [1.994, 0.681, 5.921], [9.397, 4.352, 7.574], [0.841, 7.814, 11.933], [10.455, 0.236, 11.478], [10.454, 2.198, 14.005], [9.022, 5.728, 14.893], [3.936, 9.356, 12.111], [5.011, 2.874, 6.286], [5.503, 6.865, 5.985], [4.252, 7.87, 5.993], [1.425, 2.424, 18.877], [2.338, 7.193, 11.801], [0.869, 0.914, 10.376], [9.069, 6.907, 8.299], [4.816, 9.271, 5.277], [10.319, 7.365, 10.713], [5.012, 7.277, 10.936], [7.778, 4.948, 11.014], [2.5, 8.381, 8.342], [2.096, 2.129, 6.677], [8.59, 2.023, 6.478], [3.592, 8.078, 11.244], [5.71, 4.23, 5.705], [5.738, 3.947, 8.969], [8.611, 4.486, 14.007], [7.806, 4.898, 12.578], [7.325, 0.166, 11.424], [9.908, 3.622, 13.465], [1.685, 7.072, 7.806], [0.053, 6.23, 6.068], [9.991, 10.393, 6.195], [1.025, 9.971, 6.42], [6.953, 1.112, 12.62], [6.66, 10.376, 8.656], [6.28, 5.552, 6.492], [3.852, 8.416, 7.46], [5.303, 1.534, 5.404], [3.381, 3.003, 6.252], [5.571, 2.79, 7.83], [1.128, 8.597, 5.592], [1.656, 3.422, 10.16], [5.718, 0.02, 5.851], [2.946, 6.941, 5.501], [8.783, 2.567, 19.748], [1.634, 9.194, 18.701], [6.888, 9.178, 22.094], [3.239, 0.012, 18.317], [1.517, 2.33, 14.454], [6.886, 3.932, 22.096], [4.986, 7.799, 20.0], [8.638, 3.606, 23.907], [8.638, 8.857, 23.908], [5.136, 5.046, 22.389], [8.673, 8.355, 16.547], [10.427, -0.07, 18.307], [10.35, 1.269, 19.778], [10.387, 9.18, 22.091], [1.644, 1.163, 23.854], [8.636, 10.295, 22.381], [9.849, 6.863, 16.392], [3.455, 1.37, 19.744], [8.388, 4.102, 18.448], [10.39, 1.205, 21.9], [5.138, 1.163, 23.854], [3.384, 3.933, 22.096], [8.703, 7.743, 19.918], [3.574, 2.713, 18.09], [5.138, 10.294, 22.382], [5.089, 2.568, 20.145], [1.635, 3.604, 23.914], [10.593, 7.871, 18.166], [0.325, 7.555, 13.415], [6.887, 6.456, 21.905], [3.386, 7.71, 23.486], [8.682, 5.221, 20.241], [3.386, 2.457, 23.481], [5.092, 4.12, 18.743], [10.387, 2.459, 23.482], [7.65, 3.429, 14.75], [4.907, 9.184, 18.446], [1.633, 8.857, 23.908], [1.637, 5.044, 22.389], [10.425, 6.47, 19.772], [6.786, 5.408, 18.315], [3.39, 1.21, 21.894], [8.645, 0.053, 20.257], [3.29, 6.578, 19.723], [5.133, 3.604, 23.91], [6.812, 6.819, 19.806], [8.729, 9.102, 18.423], [10.39, 3.929, 22.095], [8.63, 1.167, 23.852], [1.576, 5.325, 20.227], [1.643, 6.416, 23.858], [1.636, 10.296, 22.381], [3.667, 5.362, 18.22], [3.392, 6.46, 21.902], [3.386, 9.184, 22.099], [10.387, 6.455, 21.904], [8.639, 6.415, 23.86], [5.208, 0.07, 20.007], [6.938, 1.488, 19.782], [6.885, 1.206, 21.896], [5.138, 8.853, 23.908], [6.888, 7.707, 23.486], [2.995, 4.33, 12.239], [1.64, 0.16, 20.279], [10.387, 7.712, 23.484], [6.692, 2.868, 18.265], [5.151, 5.315, 20.331], [6.885, 2.458, 23.479], [8.639, 5.045, 22.387], [5.137, 6.413, 23.864], [7.532, 0.366, 18.102], [9.011, 2.943, 16.903], [6.779, 8.346, 18.418], [3.656, 4.121, 13.44], [2.144, 3.286, 15.288], [2.224, 2.867, 17.837], [5.616, 10.376, 16.808], [9.816, 5.494, 17.911], [1.606, 7.873, 20.151], [2.746, 0.392, 13.07], [8.56, 2.121, 15.955], [7.333, 1.336, 15.982], [1.058, 7.561, 15.647], [4.986, 3.874, 13.443], [1.787, 3.277, 16.598], [1.826, 9.29, 14.186], [3.003, 4.145, 14.685], [9.465, 1.531, 15.049], [5.936, 2.132, 14.268], [6.782, 0.488, 16.955], [4.128, 1.159, 14.38], [3.246, 8.032, 18.144], [1.113, 8.159, 14.457]]}, "run_times": ["melt and quench of 2 cells with the learned potential PET-MAD, 64 runs (165 atoms): 2,127 to 4,550 s each on 4 vCPUs (AMD EPYC, Intel Xeon).", "r²SCAN relaxation, 126 runs (165 atoms): 375 to 9,217 s each on 16 vCPUs (AMD EPYC, Intel Xeon).", "HSE06 single point, 3 runs (165 atoms): 893 to 955 s each on 16 vCPUs (Intel Xeon).", "r²SCAN relaxation, with no result as it passed its time limit: 21,604 s on 16 vCPUs (Intel Xeon)."]}